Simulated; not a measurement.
{"material": "amorphous SiO₂/largely crystalline HfO₂ with an oxide layer of 50% Mg and 50% Sr", "family": "dipole layers between amorphous silica and largely crystalline hafnia", "design": {"dopant": "Mg", "codopant": "Sr", "share": 50}, "added_cations_1e14_per_cm2": {"Mg": 3.63, "Sr": 3.63}, "method": "Learned potentials made this structure. NEP89 quenched the two films, and PET-MAD relaxed them, and then, with every mass set to 25 u, melted the middle of the stack at 5000 K, held it at 3200 K for 4.5 ps, cooled it to 1400 K in 9 ps and then to 100 K, and relaxed it. r²SCAN at 500 eV (PAW, Γ point, dipole correction) then relaxed it for up to 12 steps, towards 0.12 eV/Å. Atoms tagged 0 stayed where the potentials put them, and those tagged 2 moved as one body. The undoped stacks' and crystalline oxides' values were calculated beforehand in the DFT code, with the same PAW files. A threshold shift is the vacuum step of a blank, which is the same stack with a layer of HfO₂, less this stack's.", "check_against_measurements": "This method missed its check: for six elements, differences between mean shifts were 0.32 V off, where 0.25 was allowed and predicting no change gives 0.44. That supports a large change's direction, and not its size. The other quantities are unchecked. Measured with Sr alone, in other stacks: the most negative of five caps of unknown dose (Kirsch et al., Applied Physics Letters, 2008), whose shifts were 0.25 to 0.6 V in size (Sivasubramani et al., VLSI Symposium 2007).", "limits": "There is no silicon channel, gate metal or fixed charge, and the layer was put at the interface by hand. The potentials have no explicit long-range electrostatics. PET-MAD's energies favour large dipoles more than r²SCAN's do, so it probably exaggerates differences between layers. The slab's free faces can set its gap. The melt's height is fixed by an assumed volume for each oxide, which the added thickness mostly repeats.", "note": "This is one small glass. Its step scatters from glass to glass by 0.6 to 1.2 V, depending on the layer, so only the mean of many is a prediction. A state's shares are as the DFT code divides it among the atoms, and another division would give other shares.", "zero_of_the_shifts": "The blank only adds HfO₂ to HfO₂, which should shift nothing, yet its vacuum step lies 0.26 ± 0.05 V from that of the stack with no layer, for an unknown cause. So the zero of these shifts is unsure by about that much, and those from the blank were mostly more negative than the measured ones.", "threshold_shift_of_all_cells_V": {"mean": -0.717, "standard_error": 0.08, "cells": 128, "mean_from_the_stack_with_no_layer": -0.452}, "r2SCAN": {"vacuum_step_hafnia_less_silica_eV": -0.084, "slab_gap_eV": 3.991, "highest_filled_state_shares": {"O": 0.95, "Si": 0.01, "Hf": 0.02, "Mg": 0.01, "Sr": 0.0}, "lowest_empty_state_shares": {"O": 0.67, "Si": 0.22, "Hf": 0.02, "Mg": 0.06, "Sr": 0.02}, "threshold_shift_V": -1.77, "largest_force_left_eV_per_angstrom": 0.103, "dopants": {"Mg": {"effective_coordination_number": 3.9, "oxygen_bond_angstrom": 2.002, "share_of_its_oxygens_on_Si": 0.41, "share_of_its_oxygens_on_Hf": 0.71}, "Sr": {"effective_coordination_number": 5.5, "oxygen_bond_angstrom": 2.562, "share_of_its_oxygens_on_Si": 0.41, "share_of_its_oxygens_on_Hf": 0.73}}, "Si_O_Si_bridges": 42, "oxygens_on_one_Si": 12, "O_O_bonds": 0}, "structure_from_the_learned_potentials": {"cell_angstrom": [10.5, 10.5, 28.0], "elements": "O O O O O O O O O O Si O O Si O Si O Si Si Si O O Si O Si Si O O O O O O O O O Si Si Si Si O O O O Si Si Si Si O O O O O O Si O Si Si Si O Si Si O O O Si O O O O O O O Hf O O Hf O O O Hf Hf O Hf O Hf Hf Hf Hf O Hf O O Hf O O O Hf Hf Hf O O O O O O O O O O O O Hf Hf O Hf Hf O O O Hf O O Hf O O O O O Hf O O O O O O Hf O O Hf O O O O Hf Mg Mg O Sr O O O Sr O Sr Mg O O O Sr Mg", "tags": "0000001010011001100101110011100000010111111100110101001010111010101111111112112222111122112121221122222111122212112212111111212121221221221122221111111111111111", "positions_angstrom": [[5.554, 1.892, 6.044], [6.562, 4.452, 5.535], [10.26, 9.547, 7.481], [0.335, 1.472, 8.6], [4.855, 10.169, 7.408], [3.696, 0.195, 5.067], [9.653, 3.482, 11.561], [0.95, 10.071, 5.154], [1.705, 9.61, 12.494], [6.982, 8.707, 7.509], [5.445, 3.518, 6.338], [6.66, 8.154, 13.896], [4.833, 9.048, 12.327], [2.313, 3.588, 5.971], [0.058, 5.784, 7.746], [3.464, 7.403, 9.447], [4.136, 7.375, 14.239], [0.138, 5.9, 6.132], [1.889, 1.726, 8.203], [5.294, 7.755, 13.203], [4.656, 7.613, 8.313], [2.067, 7.008, 8.731], [10.0, 0.418, 15.849], [8.03, 3.856, 9.506], [2.177, 0.62, 5.528], [10.296, 10.442, 8.81], [10.257, 6.384, 12.957], [1.901, 2.161, 11.914], [7.66, 1.824, 11.055], [8.821, 9.131, 5.45], [3.919, 3.954, 5.88], [5.776, 3.847, 7.928], [0.394, 7.495, 5.782], [2.238, 0.575, 7.136], [6.264, 9.827, 5.268], [4.534, 9.736, 10.902], [7.304, 8.705, 5.896], [3.228, 2.043, 11.043], [0.896, 5.957, 9.169], [9.834, 8.617, 11.646], [8.821, 0.015, 9.555], [6.244, 5.654, 9.874], [3.365, 8.847, 10.192], [2.919, 4.939, 11.228], [7.601, 5.665, 5.978], [6.919, 4.729, 8.732], [8.424, 0.382, 11.156], [5.627, 6.366, 12.367], [7.612, 5.646, 7.6], [3.686, 6.221, 10.55], [9.173, 5.46, 5.531], [10.015, 0.647, 11.68], [2.057, 3.175, 7.519], [10.387, 9.056, 5.938], [0.841, 9.858, 9.904], [5.102, 0.3, 5.924], [6.754, 5.796, 11.396], [5.566, 8.991, 8.274], [1.659, 4.733, 10.079], [0.501, 9.746, 11.534], [8.16, 3.34, 11.051], [7.103, 7.134, 5.441], [6.752, 7.295, 17.202], [1.957, 2.213, 5.105], [9.676, 7.015, 11.622], [1.336, 4.87, 5.621], [5.749, 9.569, 9.799], [8.097, 6.635, 11.482], [3.938, 3.546, 11.175], [10.339, 6.535, 10.218], [2.757, 1.768, 9.513], [4.246, 0.8, 11.277], [3.169, 5.618, 14.88], [10.353, 9.593, 16.818], [10.259, 6.956, 17.266], [1.459, 7.261, 21.4], [0.658, 0.891, 14.866], [8.542, 7.165, 19.242], [8.458, 5.896, 22.876], [10.209, 4.596, 22.505], [4.961, 2.012, 21.403], [4.961, 5.893, 22.872], [10.092, 5.675, 18.807], [8.315, 9.876, 18.436], [1.537, 2.864, 17.274], [6.844, 10.296, 14.203], [6.707, 9.845, 22.502], [6.711, 4.6, 22.503], [8.559, 1.78, 19.366], [6.687, 0.762, 18.769], [6.707, 8.373, 21.11], [0.03, 3.955, 18.039], [1.458, 2.011, 21.404], [1.545, 6.663, 19.124], [1.457, 8.701, 22.925], [8.456, 0.643, 22.88], [4.879, 8.419, 17.066], [10.232, 0.381, 18.845], [10.206, 9.847, 22.503], [3.21, 3.122, 21.119], [10.209, 3.123, 21.117], [8.456, 8.702, 22.922], [4.962, 3.453, 22.93], [2.93, 1.35, 17.082], [3.01, 9.1, 17.211], [4.926, 7.162, 19.26], [8.195, 4.824, 18.263], [4.955, 0.643, 22.875], [10.209, 8.372, 21.113], [3.208, 8.374, 21.113], [2.571, 5.105, 12.789], [8.458, 7.261, 21.398], [3.471, 5.714, 18.71], [10.052, 1.579, 17.073], [4.958, 7.261, 21.398], [3.21, 4.596, 22.505], [1.33, 9.677, 19.059], [1.459, 5.892, 22.873], [8.742, 7.733, 15.375], [8.642, 8.223, 17.318], [8.519, 0.209, 15.225], [2.798, 3.958, 18.232], [10.23, 6.503, 14.973], [3.813, 6.426, 16.818], [8.459, 3.454, 22.93], [1.364, 1.72, 19.191], [10.206, 5.844, 20.918], [7.036, 4.226, 11.962], [8.459, 2.01, 21.405], [4.875, 1.678, 19.282], [1.458, 3.45, 22.933], [3.201, 0.595, 20.918], [5.452, 9.64, 15.642], [3.209, 5.846, 20.919], [10.204, 0.594, 20.92], [3.166, 0.236, 18.705], [4.958, 8.701, 22.926], [6.706, 0.595, 20.919], [6.677, 5.968, 18.836], [5.168, 9.826, 18.457], [1.456, 0.642, 22.877], [6.71, 5.845, 20.915], [6.711, 3.123, 21.116], [3.207, 9.848, 22.503], [8.654, 2.984, 17.748], [5.518, 3.237, 13.27], [5.938, 1.503, 13.928], [2.567, 9.625, 14.66], [1.647, 6.969, 15.201], [9.361, 4.785, 15.114], [5.291, 4.684, 18.459], [7.038, 5.93, 15.062], [7.587, 10.103, 12.246], [4.854, 2.921, 16.822], [0.381, 2.254, 10.752], [2.051, 3.967, 15.573], [4.948, 4.487, 14.681], [6.96, 1.989, 17.298], [0.489, 3.224, 13.778], [1.361, 8.181, 17.711]]}, "structure_after_r2SCAN": {"cell_angstrom": [10.5, 10.5, 28.0], "elements": "O O O O O O O O O O Si O O Si O Si O Si Si Si O O Si O Si Si O O O O O O O O O Si Si Si Si O O O O Si Si Si Si O O O O O O Si O Si Si Si O Si Si O O O Si O O O O O O O Hf O O Hf O O O Hf Hf O Hf O Hf Hf Hf Hf O Hf O O Hf O O O Hf Hf Hf O O O O O O O O O O O O Hf Hf O Hf Hf O O O Hf O O Hf O O O O O Hf O O O O O O Hf O O Hf O O O O Hf Mg Mg O Sr O O O Sr O Sr Mg O O O Sr Mg", "tags": "0000001010011001100101110011100000010111111100110101001010111010101111111112112222111122112121221122222111122212112212111111212121221221221122221111111111111111", "positions_angstrom": [[5.554, 1.892, 6.044], [6.562, 4.452, 5.535], [10.26, 9.547, 7.481], [0.335, 1.472, 8.6], [4.855, 10.169, 7.408], [3.696, 0.195, 5.067], [9.716, 3.517, 11.483], [0.95, 10.071, 5.154], [1.838, 9.683, 12.389], [6.982, 8.707, 7.509], [5.445, 3.518, 6.338], [6.829, 8.17, 13.775], [4.891, 9.109, 12.317], [2.313, 3.588, 5.971], [0.058, 5.784, 7.746], [3.465, 7.439, 9.43], [4.301, 7.435, 14.21], [0.138, 5.9, 6.132], [1.889, 1.726, 8.203], [5.426, 7.813, 13.151], [4.656, 7.613, 8.313], [2.075, 7.058, 8.698], [10.23, 0.408, 15.602], [8.042, 3.847, 9.465], [2.177, 0.62, 5.528], [10.296, 10.442, 8.81], [10.41, 6.275, 12.821], [1.965, 2.211, 11.853], [7.716, 1.856, 11.044], [8.821, 9.131, 5.45], [3.919, 3.954, 5.88], [5.776, 3.847, 7.928], [0.394, 7.495, 5.782], [2.238, 0.575, 7.136], [6.264, 9.827, 5.268], [4.569, 9.763, 10.886], [7.304, 8.705, 5.896], [3.285, 2.066, 10.988], [0.921, 5.994, 9.138], [9.932, 8.616, 11.71], [8.818, 0.024, 9.514], [6.283, 5.682, 9.856], [3.392, 8.879, 10.181], [2.972, 4.95, 11.142], [7.601, 5.665, 5.978], [6.919, 4.729, 8.732], [8.464, 0.405, 11.104], [5.678, 6.43, 12.285], [7.612, 5.646, 7.6], [3.725, 6.24, 10.488], [9.173, 5.46, 5.531], [10.059, 0.659, 11.624], [2.057, 3.175, 7.519], [10.387, 9.056, 5.938], [0.846, 9.838, 9.874], [5.102, 0.3, 5.924], [6.821, 5.838, 11.36], [5.566, 8.991, 8.274], [1.687, 4.769, 10.027], [0.564, 9.763, 11.517], [8.218, 3.369, 11.011], [7.103, 7.134, 5.441], [6.989, 7.282, 16.941], [1.957, 2.213, 5.105], [9.757, 7.021, 11.587], [1.336, 4.87, 5.621], [5.776, 9.577, 9.783], [8.171, 6.655, 11.47], [3.991, 3.57, 11.046], [10.354, 6.607, 10.144], [2.792, 1.734, 9.479], [4.315, 0.841, 11.234], [3.338, 5.63, 14.744], [10.598, 9.577, 16.542], [10.486, 6.95, 17.022], [1.73, 7.251, 21.124], [0.852, 0.896, 14.592], [8.793, 7.161, 18.972], [8.73, 5.885, 22.599], [10.481, 4.586, 22.228], [5.233, 2.002, 21.126], [5.233, 5.882, 22.596], [10.345, 5.662, 18.56], [8.567, 9.87, 18.167], [1.789, 2.841, 17.064], [6.998, 10.331, 14.112], [6.979, 9.835, 22.226], [6.983, 4.589, 22.226], [8.821, 1.774, 19.086], [6.95, 0.753, 18.501], [6.979, 8.362, 20.834], [0.294, 3.936, 17.835], [1.73, 2.0, 21.128], [1.798, 6.638, 18.858], [1.729, 8.691, 22.649], [8.728, 0.633, 22.603], [5.104, 8.37, 16.898], [10.487, 0.367, 18.587], [10.478, 9.836, 22.226], [3.481, 3.112, 20.842], [10.481, 3.112, 20.84], [8.727, 8.692, 22.646], [5.234, 3.442, 22.653], [3.158, 1.299, 16.792], [3.258, 9.084, 16.997], [5.183, 7.148, 18.979], [8.457, 4.826, 17.978], [5.227, 0.633, 22.598], [10.481, 8.362, 20.836], [3.48, 8.363, 20.836], [2.673, 5.12, 12.701], [8.73, 7.25, 21.121], [3.722, 5.658, 18.49], [10.311, 1.572, 16.815], [5.23, 7.25, 21.122], [3.482, 4.586, 22.228], [1.568, 9.654, 18.795], [1.731, 5.881, 22.597], [8.967, 7.697, 15.129], [8.871, 8.217, 17.071], [8.736, 0.202, 15.017], [3.095, 3.899, 17.986], [10.441, 6.451, 14.844], [3.999, 6.412, 16.635], [8.731, 3.443, 22.653], [1.637, 1.698, 18.925], [10.478, 5.833, 20.641], [7.105, 4.264, 11.921], [8.731, 2.0, 21.128], [5.14, 1.675, 18.987], [1.73, 3.44, 22.656], [3.473, 0.584, 20.642], [5.668, 9.678, 15.518], [3.48, 5.835, 20.642], [10.476, 0.584, 20.643], [3.418, 0.218, 18.446], [5.23, 8.69, 22.65], [6.978, 0.584, 20.642], [6.94, 5.947, 18.57], [5.419, 9.797, 18.255], [1.727, 0.632, 22.6], [6.982, 5.834, 20.639], [6.983, 3.113, 20.839], [3.479, 9.838, 22.227], [8.915, 2.984, 17.462], [5.628, 3.237, 13.136], [6.085, 1.535, 13.822], [2.803, 9.752, 14.544], [1.838, 6.989, 15.051], [9.527, 4.743, 15.01], [5.562, 4.674, 18.176], [7.24, 5.883, 14.86], [7.618, 10.082, 12.132], [5.109, 2.869, 16.586], [0.432, 2.266, 10.715], [2.2, 3.996, 15.382], [5.113, 4.506, 14.516], [7.233, 1.96, 17.013], [0.578, 3.25, 13.681], [1.615, 8.144, 17.439]]}, "run_times": ["melt and quench of 2 cells with the learned potential PET-MAD, 64 runs (160 atoms): 1,977 to 6,755 s each on 4 vCPUs (AMD EPYC, Intel Xeon).", "r²SCAN relaxation, 128 runs (160 atoms): 87 to 1,146 s each on 16 vCPUs (AMD EPYC, Intel Xeon).", "HSE06 single point, 4 runs (160 atoms): 406 to 487 s each on 16 vCPUs (AMD EPYC)."]}